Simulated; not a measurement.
{"formula": "C12H7CeN2O7", "space_group": "Cc", "property": "magnetic ground state among collinear orders", "method": {"name": "r²SCAN+rVV10", "program": "dft", "known_error": "On compounds of Ce, Yb and the actinides in our tests, it told rightly whether a magnet has a net moment or is an antiferromagnet in 29 of 41, and gave moments to 30 of 43 that have no magnetic order. Its competing phases and elements may have used any of our builds. Put on one zero, their energies agreed within 0.13 meV per atom in nine of ten, but about one magnetic run in fifty ended in another state."}, "notes": ["The moments are spins alone, and a site's is that within a sphere whose radius is about 0.4 of its atom's shortest bond.", "r²SCAN leaves the 4f electron of trivalent Ce at the Fermi level, which can make an insulator a metal. A partly filled 4f shell has several states in r²SCAN, and a calculation can end in one that is up to 0.1 eV per atom above the lowest.", "Beside the open 4f shell of trivalent Ce, Eu or Yb, the gap in r²SCAN+rVV10 usually opens at the 4f levels, and was 4 to 8 times too narrow in our tests on five oxides.", "The moment on Ce is the spin alone, without the orbital moment, which opposes the spin and is usually larger."], "caution": "Some of these results are doubtful; see the notes after them.", "structure": {"cell": {"a": 17.427, "b": 10.584, "c": 6.764, "beta": 111.08}, "sites": [["Ce", "4a", 0.0011, 0.2486, -0.0044], ["C", "4a", 0.0086, 0.4443, 0.4053], ["C", "4a", 0.0746, 0.0005, 0.7884], ["C", "4a", 0.0903, 0.4569, 0.5786], ["C", "4a", 0.137, 0.3513, 0.6699], ["C", "4a", 0.1527, 0.0727, 0.3417], ["C", "4a", 0.193, 0.4036, 0.2754], ["C", "4a", 0.2119, 0.2688, 0.3305], ["C", "4a", 0.2146, 0.3696, 0.8168], ["C", "4a", 0.2291, 0.0174, 0.4475], ["C", "4a", 0.2449, 0.4921, 0.8707], ["C", "4a", 0.2926, 0.2169, 0.4259], ["C", "4a", 0.2989, 0.089, 0.487], ["O", "4a", 0.0074, 0.0545, 0.187], ["O", "4a", 0.0801, 0.1138, 0.8496], ["O", "4a", 0.3198, 0.4972, 0.5167], ["O", "4a", 0.3588, 0.2841, 0.4539], ["O", "4a", 0.4149, 0.2798, 0.095], ["O", "4a", 0.4659, 0.9573, 0.844], ["O", "4a", 0.4874, 0.1637, 0.8237], ["N", "4a", 0.1169, 0.4252, 0.1338], ["N", "4a", 0.1455, 0.1943, 0.2853], ["H", "4a", 0.1122, 0.2578, 0.6233], ["H", "4a", 0.2323, 0.0806, 0.9953], ["H", "4a", 0.2543, 0.2914, 0.8939], ["H", "4a", 0.3429, 0.4086, 0.5035], ["H", "4a", 0.3593, 0.0487, 0.5665], ["H", "4a", 0.3925, 0.3649, 0.0614], ["H", "4a", 0.4386, 0.2574, -0.0108]], "relaxed_in": "r²SCAN+rVV10", "starting_structure": "a measured one from the Crystallography Open Database"}, "values": {"magnetic_order": "ferromagnetic", "kind_of_order_is_decided_in_this_method": false, "net_moment_μB_per_formula_unit": 1.0, "magnetisation_T": 0.04, "site_moments_μB": {"Ce": 0.92}, "list_of_orders": null}, "ground_state": {"method": "r²SCAN+rVV10", "program": "dft", "energy_above_hull_meV_per_atom": 184}, "notes_on_the_results": {"notes": ["The magnetic order is undecided, since the lowest states are too close to rank with confidence. One of them has opposed spins and no net moment, and the values are for another.", "No state is clearly lower than this one, of those found from ten collinear starts. With the full k-points, and relaxed only where that promised a gain, the best other state (spins opposed in none of the pairs at 6.26 Å, all at 6.31 Å and half at 8.13 Å) lies 0.7 meV per Ce lower. That is so slight that parallel spins are shown by convention.", "The rougher runs and the final ones disagree by far more than their k-points explain, so they probably reached different fillings of the orbitals. So the differences from parallel spins in rougher runs aren't couplings of the spins, and the order is in doubt.", "The electrons can settle in several states here, whose bands differ. The runs for the bands were checked against the state that gives the energy, by their energy and their gap on its k-mesh.", "A further start on the same structure and k-points, with the DFT code's light search for a lower state, ended at the same energy. That search tries few states, and is no full test of this one's stability, so there may be a lower one, with other bands."]}}